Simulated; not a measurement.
{"formula": "KSnP", "space_group": "R3m", "property": "effective masses", "method": {"name": "r²SCAN+rVV10 without spin–orbit coupling or phonons, as the bare bands' conductivity masses, averaged over each edge's carriers at 300 K", "program": "The DFT code and BoltzTraP2 26.3.1", "known_error": "In our tests against HSE06 with spin–orbit coupling, r²SCAN's mean masses were 8% off for the electrons of 12 semiconductors and 13% off for the holes of nine, which were mostly too light."}, "notes": ["A carrier's mass is the harmonic mean over directions.", "The distance to the next band is the least at one k-point, among the states within 0.1 eV of the edge.", "Spin–orbit coupling on its heavy atoms can change the masses markedly.", "Coordinates of k are in the reciprocal axes of the conventional cell.", "The remaining notes are on the crystal's structure and ground state.", "The gap in r²SCAN+rVV10 is typically 20 to 30% too narrow, by our tests."], "caution": "The crystal's structure or ground state is in some doubt; see the notes after the results.", "structure": {"cell": {"a": 3.978, "c": 19.126}, "sites": [["K", "3a", 0, 0, 0], ["Sn", "3a", 0, 0, 0.4835], ["P", "3a", 0, 0, 0.2165]], "relaxed_in": "r²SCAN+rVV10", "starting_structure": "a calculated one from the Alexandria database"}, "values": {"electron_mass_mₑ": 0.35, "electron_masses_by_direction_mₑ": {"in the ab plane": 0.29, "along c": 0.62}, "electron_density_of_states_mass_mₑ": 1.3, "effective_density_of_conduction_states_at_300_K_per_cm3": 3.6e+19, "conduction_bottom_at": "near k = (0, 0.36, 0.34)", "distance_to_the_next_conduction_band_eV": 1.35, "hole_mass_mₑ": 0.51, "hole_masses_by_direction_mₑ": {"in the ab plane": 3.4, "along c": 0.19}, "hole_density_of_states_mass_mₑ": 1.9, "effective_density_of_valence_states_at_300_K_per_cm3": 6.7e+19, "valence_top_at": "near k = (0.01, 0.04, 1.5)", "distance_to_the_next_valence_band_eV": 0.72}, "ground_state": {"method": "r²SCAN+rVV10", "program": "dft", "energy_above_hull_meV_per_atom": 8, "magnetic_order": "none"}, "notes_on_the_results": {"notes": ["The remaining notes are on the crystal's structure and ground state.", "The crystal lies 8 meV per atom above another structure of this formula, one built by analogy with a form of KSnAs, in space group P6_3mc."]}, "run_times": {"this_property": ["r²SCAN+rVV10 single point with band energies, 6 runs (3 atoms, 108 k-points): from 8 s (bands at 2 k-points) to 21 s (bands at 320 k-points) on 4 vCPUs (Intel Xeon), summing to 76 s.", "BoltzTraP2, band interpolation and Boltzmann transport (3 atoms, 2 bands, 549 irreducible k-points): 7 s on 4 vCPUs (Intel Xeon).", "Together these used 5.5 vCPU-minutes."]}}